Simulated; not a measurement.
{"material": "amorphous Sc₀.₉Mg₀.₁O₁.₄₅ on InP", "family": "amorphous insulators on silicon, germanium and other cubic channels", "design": {"channel": "InP", "host": "Sc", "guest": "Mg", "share": 0.1, "nitrogen": 0}, "what": "one cell of amorphous Sc₀.₉Mg₀.₁O₁.₄₅", "formula": "Mg4Sc40O64", "method": "Quenched from the melt with the learned potential PET-MAD, which also gave the vibrations, and relaxed with its cell in r²SCAN (our DFT code). The gap with vibrations is from one snapshot, so its difference from the gap at rest is noisy. A gap is at Γ. It passes over one filled level for every 20 anions, and up to as many empty ones that are spread over fewer than ten atoms. Our DFT code is version 0.2.0, and VASP is version 6.6.1, in our patched build r10. PET-MAD gives forces in two ways, as the gradient of its energy and by a quicker direct prediction, which needn't agree with it. This cell was quenched with the gradient, and the glasses in the method's own check against measurements with the direct forces. The optical permittivity is from r²SCAN in VASP.", "check_against_measurements": {"summary": "This method failed its check, against internal photoemission from one group on 12 channels and photoemission from seven groups on silicon. Between channels, a change in the insulator's conduction edge over the channel's valence edge was 0.68 eV off (root mean square), where 0.5 was allowed and predicting no change gives 0.70. A change of insulator was 0.69 eV off for electrons, against 0.64, and 0.87 for holes, against 0.92. Without silica, both were about twice as far off as predicting no change. Against internal photoemission, the conduction edges of insulators other than silica lay 0.5 eV too low on silicon, on average, and 0.5 eV too high on germanium. Barriers for holes were 0.7 eV too high on average, and Al₂O₃'s and HfO₂'s on silicon 0.9 to 2.3 eV too high. Nine of the alloy channels weren't compared, SiGe among them. The channel's gap, which the barrier for electrons subtracts, is unchecked, as are the density, the permittivity and the bonds.", "properties": {}}, "caveats": ["By our own rule, a cell is partly crystallised if its cations' strongest Bragg peak is over half a perfect crystal's. Glassy ones have 0.15 to 0.4 of it, and some lie between.", "The hybrid's gaps of these glasses can miss those of real films by about 2 eV either way. Silica's is 9.9 eV against a measured 8.9 (Afanas'ev and Stesmans, 2000)."], "quench_ps": 14.1, "partly_crystallised": false, "density_g_cm3": 3.725, "optical_permittivity_zz": 4.194, "gap_ev": {"r2scan": 4.285, "hse06": 5.524, "dielectric_dependent_pbe0": 6.173, "dielectric_dependent_pbe0_with_vibrations": 6.163}, "cations": {"Mg": {"anions_around": 4.75, "median_bond_angstrom": 2.032}, "Sc": {"anions_around": 6.025, "median_bond_angstrom": 2.11}}, "largest_force_left_ev_angstrom": 0.039, "structure_from_learned_potential": {"lattice_angstrom": [[10.925, 0.0, 0.0], [0.0, 10.925, 0.0], [0.0, 0.0, 10.925]], "sites_fractional": [["Sc", 0.3356, 0.3952, 0.4111], ["O", 0.6844, 0.9081, 0.738], ["O", 0.0189, 0.8793, 0.2125], ["Sc", 0.8235, 0.3481, 0.8687], ["Sc", 0.1285, 0.2074, 0.373], ["O", 0.0664, 0.0283, 0.4056], ["O", 0.8689, 0.6874, 0.7242], ["Sc", 0.5303, 0.596, 0.0828], ["O", 0.5157, 0.2962, 0.9299], ["O", 0.3653, 0.7892, 0.8861], ["O", 0.3879, 0.7013, 0.1354], ["O", 0.2781, 0.2911, 0.2803], ["O", 0.8732, 0.5176, 0.5101], ["O", 0.1101, 0.7455, 0.8993], ["Sc", 0.8419, 0.1549, 0.5879], ["Mg", 0.3695, 0.3776, 0.0438], ["Sc", 0.5071, 0.6457, 0.5359], ["O", 0.7443, 0.3655, 0.2349], ["Sc", 0.5716, 0.0206, 0.6404], ["Sc", 0.8209, 0.8418, 0.6414], ["O", 0.2214, 0.9951, 0.6085], ["Sc", 0.1715, 0.0941, 0.0229], ["Sc", 0.3728, 0.1469, 0.2157], ["Sc", 0.1765, 0.945, 0.2706], ["O", 0.0972, 0.1201, 0.1939], ["O", 0.9876, 0.762, 0.4844], ["O", 0.3226, 0.2039, 0.0411], ["Sc", 0.8207, 0.5227, 0.1219], ["O", 0.5017, 0.4241, 0.1613], ["O", 0.7937, 0.8243, 0.2924], ["O", 0.2062, 0.4467, 0.0637], ["O", 0.6291, 0.4999, 0.5107], ["Sc", 0.5938, 0.324, 0.5891], ["Sc", 0.912, 0.0635, 0.8878], ["O", 0.8059, 0.9407, 0.0126], ["Sc", 0.8581, 0.6743, 0.3959], ["O", 0.7111, 0.7383, 0.5141], ["O", 0.8685, 0.6836, 0.0496], ["O", 0.1078, 0.5188, 0.6169], ["Sc", 0.9051, 0.9726, 0.3197], ["Mg", 0.278, 0.4621, 0.6953], ["O", 0.4497, 0.3974, 0.6838], ["Mg", 0.3379, 0.6794, 0.3077], ["Sc", 0.6482, 0.1725, 0.3464], ["Sc", 0.9391, 0.2311, 0.136], ["Sc", 0.0617, 0.9205, 0.553], ["O", 0.7748, 0.2006, 0.9968], ["Sc", 0.1023, 0.5026, 0.2101], ["O", 0.5299, 0.0034, 0.9543], ["O", 0.964, 0.4507, 0.8043], ["Sc", 0.5457, 0.4598, 0.8275], ["Sc", 0.1449, 0.9093, 0.81], ["Sc", 0.2632, 0.1625, 0.6704], ["O", 0.5135, 0.3009, 0.4096], ["Sc", 0.7532, 0.5659, 0.6418], ["O", 0.4677, 0.7831, 0.404], ["O", 0.2316, 0.2875, 0.526], ["O", 0.8542, 0.9828, 0.5118], ["O", 0.9449, 0.4051, 0.0473], ["O", 0.8026, 0.1053, 0.2416], ["O", 0.4369, 0.1305, 0.7019], ["O", 0.3321, 0.6148, 0.593], ["O", 0.6701, 0.6165, 0.2127], ["O", 0.1493, 0.7717, 0.6669], ["O", 0.2994, 0.9733, 0.1249], ["O", 0.2291, 0.8111, 0.4013], ["O", 0.5583, 0.1668, 0.1797], ["O", 0.5804, 0.6335, 0.7276], ["O", 0.0186, 0.328, 0.2769], ["O", 0.3144, 0.05, 0.3615], ["Sc", 0.156, 0.6547, 0.5049], ["O", 0.2498, 0.0638, 0.8489], ["Sc", 0.3575, 0.9193, 0.4843], ["Sc", 0.6296, 0.3172, 0.0786], ["Sc", 0.5577, 0.794, 0.8129], ["O", 0.0508, 0.9629, 0.9612], ["O", 0.6731, 0.1646, 0.657], ["Sc", 0.4389, 0.8659, 0.0563], ["Sc", 0.2551, 0.6358, 0.9865], ["O", 0.1781, 0.3052, 0.765], ["O", 0.1957, 0.5373, 0.8406], ["O", 0.5789, 0.0193, 0.448], ["O", 0.5912, 0.9064, 0.1811], ["O", 0.9265, 0.5505, 0.2756], ["O", 0.9824, 0.2593, 0.5062], ["O", 0.4437, 0.5485, 0.3768], ["Sc", 0.8807, 0.3817, 0.3893], ["Sc", 0.0371, 0.3544, 0.6539], ["O", 0.7499, 0.2673, 0.4646], ["O", 0.5952, 0.7471, 0.9893], ["Sc", 0.1003, 0.3854, 0.9255], ["O", 0.4226, 0.5307, 0.9469], ["Sc", 0.4262, 0.1373, 0.8924], ["O", 0.2048, 0.5448, 0.3588], ["Sc", 0.0161, 0.7895, 0.0542], ["Sc", 0.0439, 0.6281, 0.7656], ["Sc", 0.6748, 0.0481, 0.0753], ["Mg", 0.3219, 0.7425, 0.7166], ["O", 0.9762, 0.9569, 0.726], ["O", 0.6945, 0.4645, 0.982], ["O", 0.9048, 0.2138, 0.7539], ["O", 0.4537, 0.8531, 0.6465], ["Sc", 0.7348, 0.7901, 0.1081], ["O", 0.7074, 0.4076, 0.7333], ["O", 0.0268, 0.2011, 0.9701], ["Sc", 0.6253, 0.8597, 0.3657], ["Sc", 0.5951, 0.4638, 0.326], ["O", 0.1337, 0.6667, 0.1278]]}, "structure_after_r2scan": {"lattice_angstrom": [[10.983, 0.034, 0.09], [0.034, 10.925, 0.268], [0.09, 0.268, 10.853]], "sites_fractional": [["Sc", 0.346, 0.3853, 0.3986], ["O", 0.6722, 0.9013, 0.7342], ["O", 0.0192, 0.8835, 0.2078], ["Sc", 0.8225, 0.3497, 0.8744], ["Sc", 0.1356, 0.2017, 0.3692], ["O", 0.0642, 0.0248, 0.4], ["O", 0.8691, 0.6861, 0.7218], ["Sc", 0.5307, 0.5925, 0.0786], ["O", 0.5358, 0.2892, 0.9268], ["O", 0.3624, 0.785, 0.8871], ["O", 0.3888, 0.697, 0.1354], ["O", 0.2927, 0.291, 0.2611], ["O", 0.8851, 0.5016, 0.5244], ["O", 0.1075, 0.7504, 0.8955], ["Sc", 0.8483, 0.1465, 0.5972], ["Mg", 0.3525, 0.3782, 0.0819], ["Sc", 0.5054, 0.6298, 0.5393], ["O", 0.7449, 0.3614, 0.2387], ["Sc", 0.5633, 0.0221, 0.6386], ["Sc", 0.8106, 0.8399, 0.6421], ["O", 0.2121, 0.0, 0.6087], ["Sc", 0.1746, 0.0973, 0.0164], ["Sc", 0.3759, 0.1352, 0.2059], ["Sc", 0.1748, 0.9433, 0.2672], ["O", 0.1071, 0.124, 0.1901], ["O", 0.9913, 0.7627, 0.4736], ["O", 0.3245, 0.2095, 0.0307], ["Sc", 0.8195, 0.5219, 0.1211], ["O", 0.503, 0.4221, 0.1703], ["O", 0.7926, 0.8185, 0.2909], ["O", 0.1941, 0.4522, 0.0662], ["O", 0.6409, 0.4965, 0.5094], ["Sc", 0.5961, 0.3178, 0.5972], ["Sc", 0.9127, 0.0691, 0.8926], ["O", 0.8047, 0.9453, 0.0114], ["Sc", 0.8614, 0.672, 0.3991], ["O", 0.7168, 0.7328, 0.5168], ["O", 0.8684, 0.6863, 0.0503], ["O", 0.1089, 0.5251, 0.618], ["Sc", 0.9038, 0.9657, 0.3202], ["Mg", 0.2744, 0.4654, 0.6924], ["O", 0.4501, 0.4073, 0.6812], ["Mg", 0.347, 0.6788, 0.3113], ["Sc", 0.6549, 0.1741, 0.3499], ["Sc", 0.9419, 0.2314, 0.1387], ["Sc", 0.0541, 0.9213, 0.5547], ["O", 0.7784, 0.2035, 0.0047], ["Sc", 0.0998, 0.508, 0.2161], ["O", 0.5263, 0.0115, 0.956], ["O", 0.9623, 0.4558, 0.8063], ["Sc", 0.541, 0.457, 0.8301], ["Sc", 0.1442, 0.9183, 0.8042], ["Sc", 0.2584, 0.1665, 0.6659], ["O", 0.5223, 0.3, 0.4168], ["Sc", 0.7565, 0.562, 0.6443], ["O", 0.4718, 0.7794, 0.4121], ["O", 0.2389, 0.2815, 0.5101], ["O", 0.8537, 0.9781, 0.5113], ["O", 0.9396, 0.4044, 0.0459], ["O", 0.8062, 0.1042, 0.245], ["O", 0.4366, 0.1467, 0.6902], ["O", 0.3291, 0.6231, 0.5925], ["O", 0.6686, 0.6142, 0.2086], ["O", 0.1444, 0.7765, 0.6618], ["O", 0.3012, 0.9726, 0.1226], ["O", 0.2361, 0.8098, 0.396], ["O", 0.5604, 0.1641, 0.1844], ["O", 0.579, 0.6295, 0.7264], ["O", 0.0222, 0.3258, 0.2781], ["O", 0.3093, 0.0504, 0.3594], ["Sc", 0.1579, 0.6573, 0.4989], ["O", 0.2534, 0.0672, 0.844], ["Sc", 0.3542, 0.9161, 0.4847], ["Sc", 0.6288, 0.3181, 0.0828], ["Sc", 0.548, 0.786, 0.8078], ["O", 0.0545, 0.9681, 0.9586], ["O", 0.6758, 0.1549, 0.6631], ["Sc", 0.4389, 0.8641, 0.0534], ["Sc", 0.2534, 0.6366, 0.9873], ["O", 0.1725, 0.3115, 0.7556], ["O", 0.1982, 0.5439, 0.838], ["O", 0.5797, 0.0174, 0.4473], ["O", 0.5889, 0.9033, 0.1804], ["O", 0.9217, 0.5465, 0.2801], ["O", 0.9892, 0.2521, 0.5126], ["O", 0.4482, 0.544, 0.3828], ["Sc", 0.8842, 0.3752, 0.3945], ["Sc", 0.0238, 0.3663, 0.6505], ["O", 0.7556, 0.2603, 0.4712], ["O", 0.593, 0.7507, 0.9872], ["Sc", 0.1003, 0.3882, 0.9228], ["O", 0.4186, 0.5229, 0.9545], ["Sc", 0.4299, 0.1492, 0.8845], ["O", 0.2095, 0.5438, 0.3572], ["Sc", 0.0142, 0.7938, 0.0521], ["Sc", 0.0435, 0.6342, 0.7647], ["Sc", 0.6694, 0.0498, 0.0719], ["Mg", 0.3128, 0.7401, 0.719], ["O", 0.9696, 0.9693, 0.7248], ["O", 0.6903, 0.4714, 0.9861], ["O", 0.8992, 0.2204, 0.7591], ["O", 0.4417, 0.862, 0.6518], ["Sc", 0.7308, 0.7886, 0.1067], ["O", 0.7044, 0.4045, 0.7382], ["O", 0.029, 0.206, 0.9691], ["Sc", 0.6256, 0.8586, 0.368], ["Sc", 0.6024, 0.4645, 0.3284], ["O", 0.1321, 0.6721, 0.1284]]}, "run_times": ["r²SCAN and HSE06 on the channel's crystal in our DFT code (8 atoms): 28 s on 16 vCPUs (AMD EPYC).", "melt and quench of the insulator on the channel with PET-MAD, 10 runs (247 atoms): 612 to 2,354 s each on 16 vCPUs (AMD EPYC, Intel Xeon).", "r²SCAN relaxation of the stack in our DFT code, 10 runs (247 atoms): 289 to 484 s each on 16 vCPUs (AMD EPYC, Intel Xeon).", "melt, quench and vibrations of the glass with PET-MAD, on its energy's gradient, 6 runs (108 atoms): 1,767 to 1,915 s each on 4 vCPUs (Intel Xeon).", "r²SCAN relaxation of the glass in our DFT code, 6 runs (108 atoms): 91 to 303 s each on 16 vCPUs (AMD EPYC, Intel Xeon).", "levels of the glass in our DFT code, once with HSE06 and twice with dielectric-dependent PBE0, 6 runs (108 atoms): 228 to 357 s each on 16 vCPUs (AMD EPYC)."]}